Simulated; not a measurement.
{"formula": "Cs2GaH3P4O14", "space_group": "P2_1/c", "property": "refractive index and optical absorption", "method": {"name": "r²SCAN by independent particles, moved to HSE06's gap, without excitons, local fields, phonons or spin–orbit coupling", "program": "dft", "known_error": "In our tests on 54 crystals with direct gaps over 1.2 eV, it missed the refractive index measured below the gap by 3% on average, while Abbe numbers were about a quarter too high, and absorption near the edge was often only half the measured."}, "notes": ["The onsets share the error of HSE06's gap. In our tests on 19 crystals other than halides to which it gave over 6 eV, HSE06 missed the measured gap, mostly an edge of absorption, by 0.65 eV on average, and was usually too narrow.", "The remaining notes are on the crystal's structure and ground state.", "The gap in r²SCAN is typically 20 to 30% too narrow, by our tests."], "values": {"refractive_index_at_long_wavelengths": 1.56, "electronic_permittivity": 2.43, "refractive_index_at_589_nm": 1.57, "refractive_index_at_589_nm_by_polarisation": {"at 39° from a": 1.56, "along b": 1.57, "at 49° from c": 1.58}, "birefringence_at_long_wavelengths": 0.02, "birefringence_at_589_nm": 0.02, "abbe_number": 81, "onset_of_direct_absorption_at_1_per_μm_eV": 7.83, "onset_above_band_gap_eV": 0.74, "onset_of_direct_absorption_at_10_per_μm_eV": 8.79, "direct_absorption_at_589_nm_per_μm": 0, "efficiency_of_an_ideal_solar_cell_0.5_μm_thick_by_direct_absorption_percent": 0.0}, "structure": {"cell": {"a": 5.089, "b": 7.975, "c": 17, "beta": 100.11}, "sites": [["Cs", "4e", 0.0208, 0.0938, 0.6357], ["Ga", "2a", 0, 0, 0], ["H", "2d", 0.5, 0, 0.5], ["H", "4e", 0.3443, 0.6866, 0.232], ["P", "4e", 0.3363, 0.5672, 0.6746], ["P", "4e", 0.4683, 0.224, 0.958], ["O", "4e", 0.1254, 0.0212, 0.1159], ["O", "4e", 0.2085, 0.7275, 0.7064], ["O", "4e", 0.2, 0.2055, 0.9841], ["O", "4e", 0.3033, 0.6409, 0.4864], ["O", "4e", 0.4381, 0.1395, 0.8714], ["O", "4e", 0.4738, 0.5899, 0.0545], ["O", "4e", 0.4725, 0.0373, 0.2424]], "relaxed_in": "r²SCAN", "starting_structure": "a calculated one from the Materials Project"}, "ground_state": {"method": "r²SCAN", "program": "dft", "energy_above_hull_meV_per_atom": 0, "magnetic_order": "none"}, "notes_on_the_results": {"notes": ["Every transition is moved up by 1.15 eV, which makes the least direct gap 7.09 eV, as in HSE06. That is also its band gap.", "The transition across r²SCAN's least direct gap, at Γ, is forbidden or nearly so: its Kane energy 2|p|²/m is under 0.01 eV. The first transition at that point whose mean Kane energy is 1 eV or more lies 1.37 eV higher.", "Direct absorption that is under 1 per μm, but can still matter in a thick piece, begins at the least direct gap of 7.09 eV.", "Some polarisation reaches 1 per μm at 7.65 eV, and at 7.99 eV all of them do, a spread of 0.34 eV. The first polarisation lies nearly perpendicular to the bc plane and the last at 17° from c, 81° apart.", "Up to 14 eV, the mean ε₂, smoothed by 0.1 eV, has a peak of 2.6 at 11.8 eV."]}, "run_times": {"this_property": ["HSE06 single point with band energies (48 atoms, 8 k-points, bands at 4 k-points): 37 s on 16 vCPUs (AMD EPYC).", "r²SCAN single point with independent-particle optics (48 atoms, 30 k-points, 292 bands, k·p interpolation between the k-points): 57 s on 16 vCPUs (AMD EPYC).", "r²SCAN single point with independent-particle optics (48 atoms, 30 k-points, 1 k-point for the optics, 99 empty bands): 35 s on 16 vCPUs (AMD EPYC).", "Together these used 34 vCPU-minutes."]}}